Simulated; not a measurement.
{"formula": "CsAgCl2", "space_group": "Cmcm", "property": "large polarons", "method": {"name": "r²SCAN+rVV10, by Fröhlich's model and Feynman's solution of it, from the band masses, the Born charges and the vibrations at Γ, with the response to a field in r²SCAN", "program": "dft", "known_error": "In our tests on six simple semiconductors and halides, the electrons' coupling lay within 20% of the value that follows from measurements in five (listed by Devreese, arXiv:cond-mat/0004497) and was half of it in CuCl (whose measured phonon we took from memory), and holes, edges of d or f bands and compounds of Pb, Bi or Po weren't tested."}, "notes": ["Masses are in electron masses, at the polar phonons' energy from each band edge, and α is the Fröhlich coupling. The model leaves out short-range forces, which can trap a carrier whatever its α.", "Here k is in the reciprocal vectors of the cell that is given.", "The remaining notes are on the crystal's structure and ground state.", "r²SCAN+rVV10 puts Cu's and Ag's filled d levels too high, so such a compound's gap is typically 1 to 2 eV too narrow, and can close."], "caution": "Some of these results are doubtful; see the notes after them.", "structure": {"cell": {"a": 4.348, "b": 19.109, "c": 5.576}, "sites": [["Cs", "4c", 0, 0.0838, 0.25], ["Ag", "4c", 0, 0.3007, 0.25], ["Cl", "4c", 0, 0.4325, 0.25], ["Cl", "4c", 0, 0.724, 0.25]], "relaxed_in": "r²SCAN+rVV10", "starting_structure": "a measured one from the Crystallography Open Database"}, "values": {"electron_frohlich_coupling": 3.02, "electron_polaron_binding_meV": 61, "electron_polaron_mass_m_e": 0.76, "hole_frohlich_coupling": 7.22, "hole_polaron_binding_meV": null, "hole_polaron_mass_m_e": null, "mean_longitudinal_polar_phonon_meV": 19}, "ground_state": {"method": "r²SCAN+rVV10", "program": "dft", "energy_above_hull_meV_per_atom": 0, "magnetic_order": "none"}, "notes_on_the_results": {"notes": ["ε∞ is 3.18 and ε₀ is 7.41, and 1/ε∞ − 1/ε₀, as a mean over directions, is 0.178. The longitudinal polar modes that screen most lie between 14 and 27 meV.", "Electrons, at Γ: the conductivity mass is 0.40, and α uses ⟨√m⟩² = 0.40. Summed over the polar modes, α is 3.02, and with a mean phonon of 19 meV the length √(ħ/2mω) is 22.0 Å. The polaron is bound by 61.3 meV, and its mass is 0.76.", "Holes, at a point near k = (0.45, 0.15, 0.5): the conductivity mass is 1.7, and α uses ⟨√m⟩² = 2.5, over 2 bands. Summed over the polar modes, α is 7.22, and with a mean phonon of 20 meV the length √(ħ/2mω) is 8.9 Å. The polaron is bound by 165 meV, and its mass is 470. With the band's anisotropy, the coupling is taken to add to the polaron's mass as α = 11.90 would in a round band. The bands' mixing, which is left out, would make the polaron heavier. By direction and band, the masses run from about 0.41 to 46 or more, so one mass stands for them only roughly. The polaron's binding and mass count as no value, since so strongly coupled a carrier may well trap itself and hop, which a large polaron's model doesn't describe."]}, "run_times": {"this_property": ["r²SCAN+rVV10 finite-difference Γ-point phonons with their ground state (8 atoms, 40 k-points): 19 s on 16 vCPUs (AMD EPYC).", "r²SCAN DFPT permittivity and Born charges with their ground state (8 atoms, 40 k-points, further k-points of its own for the field's response): 31 s on 4 vCPUs (AMD EPYC).", "r²SCAN+rVV10 single point with band energies, 2 runs (8 atoms, 40 k-points): 6 s (bands at 1 k-point) and 14 s (bands at 56 k-points) on 4 vCPUs (AMD EPYC).", "r²SCAN+rVV10 single point with band energies (8 atoms, 40 k-points, bands at 197 k-points): 8 s on 16 vCPUs (AMD EPYC).", "Together these used 11 vCPU-minutes."]}}